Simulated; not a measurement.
{"formula": "Y2MgSe3", "space_group": "I4/mmm", "property": "band gap", "method": {"name": "HSE06, without phonons or spin–orbit coupling", "program": "dft", "known_error": "In our tests HSE06 closed several narrow gaps, of up to 0.3 eV, and an optical one of 0.75 eV. A zero can also be false where the real crystal has a lower symmetry."}, "notes": ["The calculation keeps the crystal's symmetry, so it could miss a gap that needs orbitals or charges to order, or atoms to pair."], "values": {"band_gap_eV": 0.0}, "structure": {"cell": {"a": 3.992, "c": 17.302}, "sites": [["Y", "4e", 0, 0, 0.3243], ["Mg", "2a", 0, 0, 0], ["Se", "2b", 0, 0, 0.5], ["Se", "4e", 0, 0, 0.1558]], "relaxed_in": "r²SCAN", "starting_structure": "a calculated one from the Alexandria database"}, "ground_state": {"method": "r²SCAN", "program": "dft", "energy_above_hull_meV_per_atom": 68, "band_gap_eV": 0.0, "magnetic_order": "none"}, "run_times": {"this_property": ["HSE06 single point with band energies (6 atoms, 147 k-points, bands at 7 k-points): 21 s on 16 vCPUs (AMD EPYC)."]}}